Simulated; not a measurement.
{"formula": "RbCu2P2S6", "space_group": "P-1", "property": "band gap", "method": {"name": "HSE06, without phonons or spin–orbit coupling", "program": "dft", "known_error": "We have no test on such magnets, and in our tests on 44 magnetic insulators of 3d metals HSE06 missed the measured gap by 0.7 eV on average."}, "notes": ["Whether the gap is direct is judged in the zone of the magnetic cell, which is twice as large as the crystal's primitive cell and folds its bands.", "The remaining notes are on the crystal's structure and ground state.", "r²SCAN+rVV10 can choose the wrong magnetic order, or give one to a crystal that really has none."], "caution": "The crystal's structure or ground state is in some doubt; see the notes after the results.", "structure": {"cell": {"a": 6.253, "b": 6.764, "c": 7.877, "alpha": 74.46, "beta": 66.03, "gamma": 63.06}, "sites": [["Rb", "1a", 0, 0, 0], ["Cu", "2i", 0.2897, 0.2131, 0.4153], ["P", "2i", 0.3607, 0.6476, 0.4442], ["S", "2i", 0.0421, 0.7555, 0.6629], ["S", "2i", 0.3328, 0.5418, 0.2425], ["S", "2i", 0.4378, 0.1471, 0.6594]], "relaxed_in": "r²SCAN+rVV10", "starting_structure": "a calculated one from the Alexandria database"}, "values": {"band_gap_eV": 0.53, "gap_type": "indirect", "least_direct_gap_eV": 0.61, "sizes_of_the_largest_moments_within_atomic_spheres_μB": {"Cu": 0.23}}, "ground_state": {"method": "r²SCAN+rVV10", "program": "dft", "energy_above_hull_meV_per_atom": 88, "band_gap_eV": 0.06, "magnetic_order": "antiferromagnetic"}, "notes_on_the_results": {"notes": ["The remaining notes are on the crystal's structure and ground state.", "DFT often gives a metal weak moments that the real one lacks, so this one's may not be real."]}, "run_times": {"this_property": ["HSE06 single point with band energies, 2 runs (22 atoms, 18 k-points, spin-polarised): 60 s (bands at 8 k-points) and 60 s (bands at 7 k-points) on 32 vCPUs (Intel Xeon).", "PBEsol+U single point (22 atoms, 8 k-points, spin-polarised): 10 s on 4 vCPUs (Intel Xeon).", "HSE06 single point (22 atoms, 18 k-points, spin-polarised): 32 s on 32 vCPUs (Intel Xeon).", "Together these used 82 vCPU-minutes."]}}